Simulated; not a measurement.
{"film": "amorphous In–Ga–Zn oxide (In:Ga:Zn = 1:4:1)", "defect": "one added H", "method": "Plane-wave PAW DFT in VASP 6.6.1, with the potentials In_d, Ga_d_GW, Zn, O and H, at 450 eV, in a periodic amorphous cell of about 72 metal atoms, made self-consistent at the one k-point (¼, ¼, ¼). Each run begins with a rough one in PBEsol, which in a charged cell gives a BRMIX warning, as it starts from neutral atoms. Every run is a single point at a structure that r²SCAN relaxed in our DFT code, in a cell that a learned potential had quenched. A defect's structure is a minimum from a search about one site. It needn't be the lowest there, nor its charge the stable one. The cell has one defect for about 100 O, and a uniform background cancels any charge. Its O are matched to the perfect film's by the least movement, which also names any vacant site, and a distance from the defect is from the nearest of that site and its H. The O K edge is the absorption of X-rays by one O's 1s electron, in the dipole approximation, as the mean of three polarisations. The cell is made self-consistent, without spin, with a whole 1s electron or half of one taken from that O and from the cell, in the meta-GGA r²SCAN or LAK. With that density held, the empty levels are found at four special k-points. A line's energy is its level, plus the cost in total energy of the whole hole in the same functional, plus one constant for each method, which puts crystalline ZnO's highest peak at 537.6 eV, the median of seven published spectra, which span 1.1 eV. Lines are Gaussians, 1 eV wide at half height, and there are no vibrations or excitations of a second electron. Everything is for 528 to 548 eV. The edge is where the cross-section first reaches 0.25 Mb, the mean energy is weighted by it, and a peak is a maximum that stands out by 3% of the highest. An initial-state shift is the depth of r²SCAN's 1s level with no hole, less the mean in the perfect cell. For that, the levels of the half of the atoms that lie furthest from the defect are aligned with the perfect cell's. The O is the hydroxyl's, or at a vacancy the one within 4 Å whose level the vacancy changes most, up or down. It's compared with the O at the same site of the perfect film. A film's spectrum would be the mean over all its O. The initial-state shifts aren't corrected for the charged defect's periodic images or background. In, Ga and Zn count as bonded to O within 2.65, 2.35 and 2.5 Å, and to H within 2.45, 2.2 and 2.25, and H to O within 1.3.", "film's_making": "The film is modelled by 8 cubic, periodic and stoichiometric cells of 174 atoms, with no surface and no hydrogen of their own. A learned potential cooled each from a melt, at 10 K/ps from 1,900 to 700 K, at no pressure. r²SCAN relaxed the cells to zero pressure, though a cube keeps a shear stress of about 1 GPa, and aged them: it put a vacancy (neutral, and +2) or a proton at each O, or a hydride beside each metal atom, relaxed, undid that and relaxed again, and kept any form that was over 0.04 eV lower with no O–O or metal–metal bond. A wider search can still find lower ones. A sputtered or ALD film isn't made so, and its structure may differ.", "known_errors": "At three sites in r²SCAN with a whole hole, a 3×3×3 mesh in place of the four k-points changed the cross-section by 1% on average, and moved the edge and peaks by at most 0.1 eV, though a faint peak can come or go. No larger cell was tried, and no second code has repeated a spectrum.", "lab_check": "Six measured peaks of crystalline β-Ga₂O₃, In₂O₃ and Mg(OH)₂ were compared with our nearest ones. On the scale that we had fixed beforehand, from the highest peaks of ZnO and MgO, r²SCAN's with a whole hole were 1.0 eV off on average, or 30% of the peaks' spacing, which misses our bar of 15%. That matched different peaks of MgO, so after seeing the spectra we set the scale here on ZnO alone. On it the miss is 0.5 eV (15%) with a whole hole in either functional, which is no fresh test. Half a hole does as well on the oxides, but gives no separate first peak in the hydroxide. The heights weren't checked, and we found no measured spectrum of a film like these or of a defect.", "series": "O K edges: added H atoms in amorphous In–Ga–Zn oxide (In:Ga:Zn = 1:4:1)", "cell": {"name": "cell 5, site 133", "atoms_with_no_defect": "In12 Ga48 Zn12 O102", "side_Å": 12.86, "film's_density_g/cm³": 5.53}, "charge": "+1", "hydrogen_is": "a hydroxyl", "atoms_within_4_Å_of_the_defect_or_described_below,_by_their_numbers_in_this_cell,_xyz_in_Å": "H 174: 0.00 0.00 0.00; O 92: -0.52 -0.63 -0.56; O 84: 0.73 1.18 0.81; Zn 66: -0.01 0.32 2.52; Ga 55: -0.81 2.34 0.60; Ga 35: -1.93 -1.75 -0.18; Zn 70: 0.03 -1.34 -2.27; Ga 51: 2.38 1.21 -0.10; O 133: -0.75 2.50 -1.31; O 75: 1.44 -1.60 1.99; O 161: 2.99 -0.51 -0.37; Ga 58: 2.46 -2.02 0.51; O 111: -1.26 1.81 2.36; O 170: 2.10 1.80 -1.84; O 98: -3.00 -0.92 1.21; O 102: -1.18 -3.17 0.90; O 160: -2.79 2.12 0.11; O 107: 1.71 -0.93 -2.98; O 116: -1.02 -2.96 -1.74; O 90: 1.46 -3.33 -0.30; O 153: -0.81 -1.23 3.36; O 104: -3.24 -1.17 -1.40; O 166: -1.25 -0.38 -3.53; Zn 65: -0.10 -2.82 2.55; Ga 59: 0.79 3.06 -2.17; Zn 60: -1.35 1.57 -3.34; Ga 22: -3.82 0.75 0.82", "O": "atom 92", "is": "a hydroxyl's O", "neighbours_(and_how_many_O_each_metal_has)": "Ga at 1.84 Å (5 O), Zn at 1.93 Å (4 O); H at 0.993 Å", "from_the_defect_Å": 0.99, "in_the_perfect_film": "Ga at 1.82 Å (5 O), Zn at 1.92 Å (4 O), Zn at 2.03 Å (5 O)", "moved_from_there_Å": 0.38, "initial-state_shift_in_r²SCAN_eV": 0.05, "of_which_the_change_from_the_perfect_film_eV": 0.89, "absorption_in_the_perfect_film": {"cross-section_in_Mb_at_every_0.5_eV_from_528_eV": {"r²SCAN, whole hole": "0.00 0.00 0.00 0.00 0.00 0.01 0.05 0.11 0.20 0.36 0.61 0.72 0.71 0.79 0.92 1.08 1.17 1.08 0.89 0.82 0.76 0.69 0.71 0.76 0.65 0.50 0.42 0.36 0.32 0.29 0.26 0.28 0.34 0.35 0.34 0.35 0.36 0.36 0.36 0.38 0.39", "r²SCAN, half a hole": "0.00 0.00 0.00 0.00 0.01 0.03 0.07 0.12 0.20 0.36 0.51 0.55 0.59 0.66 0.81 1.04 1.20 1.18 1.15 1.09 0.95 0.88 0.99 1.03 0.87 0.73 0.62 0.53 0.44 0.36 0.34 0.38 0.40 0.40 0.40 0.41 0.41 0.41 0.42 0.43 0.43", "LAK, whole hole": "0.00 0.00 0.00 0.00 0.00 0.02 0.06 0.12 0.21 0.37 0.62 0.70 0.69 0.79 0.93 1.10 1.15 1.03 0.84 0.77 0.73 0.67 0.69 0.72 0.61 0.47 0.41 0.35 0.32 0.28 0.26 0.28 0.32 0.34 0.34 0.34 0.35 0.35 0.36 0.37 0.37"}, "peaks_in_eV_(and_Mb)": {"r²SCAN, whole hole": "536.0 (1.17), 539.4 (0.76)", "r²SCAN, half a hole": "536.1 (1.21), 539.3 (1.05)", "LAK, whole hole": "535.9 (1.15), 539.4 (0.72)"}, "edge_eV": {"r²SCAN, whole hole": 532.2, "r²SCAN, half a hole": 532.19, "LAK, whole hole": 532.17}, "mean_energy_eV": {"r²SCAN, whole hole": 538.53, "r²SCAN, half a hole": 538.93, "LAK, whole hole": 538.49}}, "absorption_with_the_defect": {"cross-section_in_Mb_at_every_0.5_eV_from_528_eV": {"r²SCAN, whole hole": "0.00 0.00 0.00 0.00 0.00 0.00 0.00 0.00 0.01 0.02 0.06 0.13 0.25 0.43 0.54 0.55 0.60 0.69 0.81 0.90 0.99 1.28 1.53 1.41 1.12 0.96 0.98 0.91 0.75 0.63 0.52 0.45 0.39 0.35 0.31 0.30 0.30 0.30 0.33 0.37 0.35", "r²SCAN, half a hole": "0.00 0.00 0.00 0.00 0.00 0.00 0.00 0.01 0.02 0.04 0.07 0.13 0.24 0.34 0.37 0.42 0.47 0.53 0.68 0.84 0.90 0.94 1.00 1.08 1.07 1.06 1.09 1.16 1.24 1.23 1.11 0.92 0.73 0.57 0.46 0.41 0.38 0.39 0.42 0.41 0.39", "LAK, whole hole": "0.00 0.00 0.00 0.00 0.00 0.00 0.00 0.00 0.01 0.02 0.05 0.12 0.23 0.41 0.54 0.56 0.62 0.73 0.83 0.90 0.96 1.24 1.51 1.42 1.11 0.91 0.92 0.88 0.71 0.61 0.54 0.47 0.40 0.35 0.31 0.30 0.30 0.29 0.31 0.35 0.35"}, "peaks_in_eV_(and_Mb)": {"r²SCAN, whole hole": "539.1 (1.54)", "r²SCAN, half a hole": "542.2 (1.25)", "LAK, whole hole": "539.1 (1.53)"}, "edge_eV": {"r²SCAN, whole hole": 534.0, "r²SCAN, half a hole": 534.06, "LAK, whole hole": 534.06}, "mean_energy_eV": {"r²SCAN, whole hole": 539.97, "r²SCAN, half a hole": 540.79, "LAK, whole hole": 539.96}}, "change_from_the_perfect_film_eV": {"edge": {"r²SCAN, whole hole": 1.8, "r²SCAN, half a hole": 1.87, "LAK, whole hole": 1.89}, "mean energy": {"r²SCAN, whole hole": 1.44, "r²SCAN, half a hole": 1.86, "LAK, whole hole": 1.47}}, "run_times": ["r²SCAN ground state, with core levels and field gradients, in VASP, 2 runs (174 to 175 atoms): 339 to 490 s each on 16 vCPUs (AMD EPYC, Intel Xeon).", "r²SCAN single point with a core hole, and its absorption at that density, in VASP, 2 runs (174 to 175 atoms): 2,242 to 2,708 s each on 16 vCPUs (AMD EPYC, Intel Xeon).", "r²SCAN single point with half a core hole, and its absorption at that density, in VASP, 2 runs (174 to 175 atoms): 2,159 to 2,562 s each on 16 vCPUs (AMD EPYC).", "LAK single point with a core hole, and its absorption at that density, in VASP, 2 runs (174 to 175 atoms): 2,699 to 2,934 s each on 16 vCPUs (AMD EPYC).", "LAK ground state, with core levels and field gradients, in VASP, 2 runs (174 to 175 atoms): 801 to 962 s each on 16 vCPUs (Intel Xeon)."]}